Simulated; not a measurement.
{"formula": "C15H10BrClO", "space_group": "P-1", "property": "relaxed structure and formation energy", "method": {"name": "r²SCAN+rVV10", "program": "dft", "known_error": "On molecular and organic crystals with hydrogen in our tests, none with a Hubbard U, it put 14 formation energies 0.1 eV per atom below their measured enthalpies, and made volumes 5% too small, on average. Its competing phases and elements may have used any of our builds. Put on one zero, their energies agreed within 0.13 meV per atom in nine of ten, but about one magnetic run in fifty ended in another state."}, "notes": ["The hull is built from a list of measured and predicted phases of these elements, in the same method. Most of those were relaxed by a learned potential and then loosely by DFT, which in a few left the potential's cell as it was.", "The formation energy leaves out zero-point energy, which matters with so much hydrogen.", "The cohesive energy is relative to free atoms, and not to free molecules.", "An organic compound can lie far above the hull and still keep, since its bonds change only over high barriers.", "The groups are judged by their atoms' distances, and leave out bonds to metals.", "A label such as C1 counts that element's sites, in the structure's order.", "The formation energy is relative to graphite, H₂ molecules, O₂ molecules, solid Br₂ and Cl₂ molecules.", "Our list of phases has no other structure of this formula, so none was compared.", "In a crystal of molecules, the gap in r²SCAN+rVV10 was typically 35 to 45% narrower than by G₀W₀ in our tests."], "structure": {"cell": {"a": 5.872, "b": 7.126, "c": 14.536, "alpha": 87.69, "beta": 83.48, "gamma": 87.53}, "sites": [["C", "2i", 0.0017, 0.0576, 0.1594], ["C", "2i", 0.1027, 0.0852, 0.3418], ["C", "2i", 0.1046, 0.9825, 0.6771], ["C", "2i", 0.155, 0.9998, 0.7677], ["C", "2i", 0.2025, 0.509, 0.7551], ["C", "2i", 0.2121, 0.1286, 0.176], ["C", "2i", 0.2526, 0.4435, 0.8421], ["C", "2i", 0.2603, 0.1379, 0.268], ["C", "2i", 0.3437, 0.2342, 0.0138], ["C", "2i", 0.363, 0.6484, 0.2235], ["C", "2i", 0.365, 0.494, 0.6783], ["C", "2i", 0.3805, 0.1923, 0.1022], ["C", "2i", 0.4193, 0.5847, 0.3095], ["C", "2i", 0.4674, 0.7065, 0.0545], ["C", "2i", 0.4704, 0.3645, 0.8532], ["H", "2i", 0.0388, 0.9544, 0.911], ["H", "2i", 0.0349, 0.5721, 0.7465], ["H", "2i", 0.1401, 0.0951, 0.4126], ["H", "2i", 0.1224, 0.4562, 0.9008], ["H", "2i", 0.174, 0.2272, 0.9918], ["H", "2i", 0.1949, 0.7098, 0.2142], ["H", "2i", 0.3154, 0.0583, 0.7799], ["H", "2i", 0.3251, 0.5423, 0.6102], ["H", "2i", 0.4227, 0.1912, 0.2817], ["H", "2i", 0.448, 0.7877, 0.8793], ["O", "2i", 0.2656, 0.7166, 0.0387], ["Br", "2i", 0.1972, 0.602, 0.4151], ["Cl", "2i", 0.3061, 0.0473, 0.5864]], "relaxed_in": "r²SCAN+rVV10", "before_relaxation": {"source": "a measured one from the Crystallography Open Database", "space_group": "P-1", "cell": {"a": 5.915, "b": 7.264, "c": 14.663, "alpha": 86.45, "beta": 83.24, "gamma": 87.86}, "sites": [["C", "2i", 0.0051, 0.0594, 0.1612], ["C", "2i", 0.1022, 0.0901, 0.3414], ["C", "2i", 0.1017, 0.9798, 0.676], ["C", "2i", 0.1514, 0.9981, 0.7658], ["C", "2i", 0.2079, 0.5061, 0.7542], ["C", "2i", 0.2126, 0.1321, 0.1765], ["C", "2i", 0.2576, 0.44, 0.8407], ["C", "2i", 0.2592, 0.1441, 0.2672], ["C", "2i", 0.3462, 0.2311, 0.0134], ["C", "2i", 0.363, 0.6533, 0.2249], ["C", "2i", 0.3678, 0.4912, 0.6778], ["C", "2i", 0.3822, 0.1948, 0.1014], ["C", "2i", 0.4201, 0.5887, 0.3109], ["C", "2i", 0.4656, 0.7092, 0.0564], ["C", "2i", 0.4727, 0.3603, 0.8513], ["H", "2i", 0.028, 0.9503, 0.8988], ["H", "2i", 0.0658, 0.561, 0.7475], ["H", "2i", 0.1337, 0.1008, 0.4015], ["H", "2i", 0.1483, 0.4487, 0.8914], ["H", "2i", 0.2015, 0.2187, 0.9961], ["H", "2i", 0.2189, 0.7044, 0.2184], ["H", "2i", 0.2877, 0.0482, 0.7763], ["H", "2i", 0.3333, 0.5342, 0.6198], ["H", "2i", 0.3981, 0.189, 0.2782], ["H", "2i", 0.4713, 0.7891, 0.884], ["O", "2i", 0.2663, 0.7178, 0.0408], ["Br", "2i", 0.1999, 0.6057, 0.4153], ["Cl", "2i", 0.3016, 0.0463, 0.5851]]}}, "values": {"formation_energy_eV_per_atom": -0.045, "energy_above_hull_meV_per_atom": 217, "cohesive_energy_eV_per_atom": 5.21, "band_gap_eV": 2.21, "gap_is_direct": true, "least_direct_gap_eV": 2.21, "density_g_per_cm3": 1.77, "volume_Å3_per_atom": 10.77, "magnetic_order": "none", "covalent_groups_of_non_metals_per_formula_unit": {"C15H10BrClO": 1}, "dimensions_of_bonding": 0, "is_polar": false, "nearest_neighbours_Å": {"C–H": 1.08, "C–O": 1.23, "C–C": 1.35, "C–Cl": 1.73, "C–Br": 1.9}, "neighbours": {"C1, C2, C4, C5, C7, C8, C9, C10, C11 and C12": "1 H at 1.08 to 1.09 Å and 2 C at 1.35 to 1.47 Å (C–C–C 118 to 126°)", "C3": "2 C at 1.39 Å (122° apart) and 1 Cl at 1.73 Å", "C6 and C15": "3 C at 1.40 to 1.49 Å", "C13": "2 C at 1.38 and 1.39 Å (122° apart) and 1 Br at 1.90 Å", "C14": "1 O at 1.23 Å and 2 C at 1.47 and 1.49 Å", "H1, H2, H3, H4, H5, H6, H7, H8, H9 and H10": "1 C at 1.08 to 1.09 Å", "O": "1 C at 1.23 Å", "Br": "1 C at 1.90 Å", "Cl": "1 C at 1.73 Å"}, "lowest_mixture_of_other_formulas": [{"formula": "C", "share_of_atoms": 0.482}, {"formula": "CH4", "space_group": "I-43m", "share_of_atoms": 0.268, "formation_energy_eV_per_atom": -0.258, "structure_is_from": "the Materials Project"}, {"formula": "(H3O)Br", "space_group": "R3m", "share_of_atoms": 0.179, "formation_energy_eV_per_atom": -0.827, "structure_is_from": "the Materials Project"}, {"formula": "HCl", "space_group": "Cmc2_1", "share_of_atoms": 0.071, "formation_energy_eV_per_atom": -0.632, "structure_is_from": "the Materials Project"}], "energy_above_that_mixture_meV_per_atom": 217}, "measured": ["Measured at an unlisted temperature: a = 5.915 Å, b = 7.264 Å, c = 14.663 Å, α = 86.45°, β = 83.24° and γ = 87.86° (Acta Crystallographica E, 2007; COD 2213017). The relaxed volume is 3.3% smaller. In the measured cell, the relaxed fractional coordinates put every atom but H within 0.05 Å of its measured place, and every H within 0.21 Å. A measured place of H is often rough, above all where it was found with X-rays, which hardly see H and put it too near the atom that it is bonded to."], "notes_on_the_results": {"notes": ["DFT reaches this structure both by itself and after a learned potential has taken the relaxation's first steps. No distortion of lower symmetry was looked for, except any that an order of spins or orbitals brings, so the crystal may be unstable against one.", "The strongest bonds, judged by their lengths, form separate C₁₅H₁₀OBrCl groups, and the shortest contact between those is H–H at 2.43 Å. Between atoms other than H it is Cl–Cl at 3.26 Å.", "No moments survive from a start with parallel spins.", "The band gap is direct, at the zone-boundary point k = (0.5, 0.5, 0.5). Here k is in the reciprocal axes of the conventional cell."]}, "run_times": {"relaxation_and_ground_state": ["The learned potential PET-MAD, first guess at the structure, which DFT may not use (56 atoms): 39 s on 4 vCPUs (AMD EPYC).", "r²SCAN+rVV10 single point, 2 runs (56 atoms, spin-polarised): 14 s (18 k-points) and 18 s (16 k-points) on 16 vCPUs (AMD EPYC).", "r²SCAN+rVV10 relaxation, 5 runs (56 atoms): from 12 s (16 k-points, 2 steps) to 36 s (72 k-points, 2 steps) on 16 vCPUs, summing to 1.8 min.", "r²SCAN+rVV10 single point with band energies, 2 runs (56 atoms, 16 k-points): 17 s (bands at 38 k-points) and 21 s (bands at 72 k-points) on 16 vCPUs (AMD EPYC).", "Together these used 50 vCPU-minutes."]}}